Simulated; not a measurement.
{"formula": "YHfSb", "space_group": "P4/nmm", "property": "relaxed structure and formation energy", "method": {"name": "r²SCAN+rVV10", "program": "dft"}, "notes": ["A learned potential took the relaxation's first steps, and DFT finished it. No distortion of lower symmetry was looked for, except any that an order of spins or orbitals brings, so the crystal may be unstable against one.", "The values with spin–orbit coupling rest on a further run, with no atom moved. All the others leave it out.", "The hull is built from a list of measured and predicted phases of these elements, in the same method. Most of those were relaxed by a learned potential and then loosely by DFT, which in a few left the potential's cell as it was.", "In our tests the cohesive energies of 22 transition metals missed by 0.4 eV per atom on average, and a compound carries its elements' errors in proportion.", "The states at the Fermi level are averaged over about 0.1 eV.", "The formation energy is relative to hcp Y (ferromagnetic in r²SCAN+rVV10, unlike the real metal; the moments lower that metal by about 40 meV per Y atom), hcp Hf and rhombohedral Sb."], "values": {"formation_energy_eV_per_atom": -0.871, "energy_above_hull_meV_per_atom": 65, "cohesive_energy_eV_per_atom": 5.48, "band_gap_eV": 0.0, "states_at_fermi_level_per_eV_per_atom": 0.78, "unenhanced_sommerfeld_coefficient_mJ_per_K2_per_mol_of_atoms": 1.84, "density_g_per_cm3": 8.71, "volume_Å3_per_atom": 24.74, "magnetic_order": "none", "formation_energy_with_spin_orbit_eV_per_atom": -0.87, "band_gap_with_spin_orbit_eV": 0.0, "states_at_fermi_level_with_spin_orbit_per_eV_per_atom": 0.78, "dimensions_of_bonding": 3, "is_polar": false, "nearest_neighbours_Å": {"Hf–Hf": 3.02, "Hf–Sb": 3.02, "Y–Sb": 3.1}, "neighbours": {"Y": "5 Sb (4 at 3.10 and 1 at 3.15 Å), 4 Hf at 3.57 Å and 4 Y at 3.88 Å", "Hf": "4 Hf at 3.02 Å, 4 Sb at 3.02 Å and 4 Y at 3.57 Å [distorted cuboctahedron]", "Sb": "4 Hf at 3.02 Å and 5 Y (4 at 3.10 and 1 at 3.15 Å)"}, "lowest_mixture_of_other_formulas": [{"formula": "YSb", "space_group": "Fm-3m", "share_of_atoms": 0.667, "formation_energy_eV_per_atom": -1.405, "structure_is_from": "the Materials Project"}, {"formula": "Hf", "share_of_atoms": 0.333}], "energy_above_that_mixture_meV_per_atom": 65}, "structure": {"origin_choice": 2, "cell": {"a": 4.268, "c": 8.149}, "sites": [["Y", "2c", 0.25, 0.25, 0.3508], ["Hf", "2a", 0.75, 0.25, 0], ["Sb", "2c", 0.25, 0.25, 0.7376]], "relaxed_in": "r²SCAN+rVV10", "before_relaxation": {"source": "a calculated one from the Alexandria database", "space_group": "P4/nmm", "origin_choice": 2, "cell": {"a": 4.291, "c": 8.194}, "sites": [["Y", "2c", 0.25, 0.25, 0.351], ["Hf", "2a", 0.75, 0.25, 0], ["Sb", "2c", 0.25, 0.25, 0.7371]]}}, "notes_on_the_results": {"notes": ["Another structure of this formula, one built by analogy with a form of YZrSb, in space group I4/mmm, lies 19 meV per atom above the crystal.", "No lower state came from starting with parallel or opposed spins. The first, coarse run had moments, which died in the relaxation."], "on_the_method": {"known_error": "On compounds with a large volume per atom in our tests, it missed measured formation enthalpies by 0.06 eV per atom and volumes by 1.7% on average. Its competing phases and elements may have used any of our builds. Put on one zero, their energies agreed within 0.13 meV per atom in nine of ten, but about one magnetic run in fifty ended in another state."}}, "run_times": {"relaxation_and_ground_state": ["The learned potential PET-MAD, first guess at the structure, which DFT may not use (6 atoms): 12 s on 4 vCPUs (AMD EPYC).", "r²SCAN+rVV10 single point, 9 runs: from 14 s (6 atoms, 192 k-points, light settings) to 65 s (12 atoms, 128 k-points, spin-polarised, light settings) on 4 vCPUs (Intel Xeon), summing to 4.6 min.", "r²SCAN+rVV10 single point, 2 runs (12 atoms, 128 k-points, spin-polarised, light settings): 14 to 43 s each on 16 vCPUs (Intel Xeon).", "r²SCAN+rVV10 relaxation, 2 runs (6 atoms, 294 k-points, spin-polarised, 5 steps): 20 to 28 s each on 16 vCPUs (Intel Xeon).", "r²SCAN+rVV10 single point with band energies (6 atoms, 294 k-points, bands at 158 k-points): 8 s on 16 vCPUs (Intel Xeon).", "r²SCAN+rVV10 single point with density of states (6 atoms, 128 k-points, 1,024-point k-mesh for the density of states): 33 s on 4 vCPUs (Intel Xeon).", "r²SCAN+rVV10+SOC single point with density of states (6 atoms, 128 k-points, 1,024-point k-mesh for the density of states): 16 s on 16 vCPUs (Intel Xeon).", "Together these used 56 vCPU-minutes."]}}